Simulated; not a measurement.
{"formula": "SnGeS3", "space_group": "P2_1/c", "property": "the gap in a hybrid that is tuned to an exact condition in this crystal", "method": {"name": "an optimally tuned hybrid, starting from the crystal as relaxed in r²SCAN+rVV10", "program": "Our DFT code; Quantum ESPRESSO 7.5 and the patched development version 8.0dev_s227 for the tuning; Wannier90 4.0.3", "run_in": "an optimally tuned hybrid with spin–orbit coupling", "in_general": "It is a PBE-based variant of Wing et al.'s hybrid (arXiv:2012.03278). Exact exchange has a share 1/ε∞ at long range. At short range it is tuned until removing an electron from a valence Wannier function costs its level's depth. Elements beyond Ni bring spin–orbit coupling. On 16 simple solids' measured cells, ours missed measured gaps by 0.13 eV on average, 0.4 at worst, allowing for omitted zero-point motion. Quantum ESPRESSO gives the energies, Wannier90 the function, pydefect the images' term and our DFT code the bands. Our own scripts find the share and the function's level and spread, and take spin–orbit coupling and off-mesh edges from a simpler hybrid.", "caveats": ["With r²SCAN's permittivity in place of a hybrid's, this version's gaps lay 0.1 eV under the published method's on average in 16 solids, and 0.3 eV under at most."]}, "notes": ["The crystal as relaxed in r²SCAN+rVV10 was calculated, with no atom moved, in a hybrid based on PBE whose share of exact exchange changes smoothly with the distance between electrons, from one value to another, and is half-way at 1.3 Å. That distance, set by a range parameter of 0.2 per bohr, is held fixed. Quantum ESPRESSO and Wannier90 tuned the share, and our DFT code gave the bands."], "caution": "Some of these results are doubtful; see the notes after them.", "structure": {"cell": {"a": 7.312, "b": 10.14, "c": 6.849, "beta": 105.2}, "sites": [["Sn", "4e", 0.1234, 0.0802, 0.2743], ["Ge", "4e", 0.3177, 0.7093, 0.4966], ["S", "4e", 0.0529, 0.6769, 0.9196], ["S", "4e", 0.2225, 0.5054, 0.415], ["S", "4e", 0.4907, 0.2159, 0.6873]], "relaxed_in": "r²SCAN+rVV10", "starting_structure": "a measured one from the Crystallography Open Database"}, "values": {"band_gap_by_the_optimally_tuned_hybrid_in_eV": 2.47, "excess_of_the_least_direct_gap_over_the_band_gap_by_the_optimally_tuned_hybrid_in_eV": 0.14, "tuned_share_of_exact_exchange_at_short_range_in_%": 28.1, "spread_of_the_Wannier_function_that_it's_tuned_on_in_Å²": 2.0}, "notes_on_the_results": {"notes": ["At long range the share is 13.9%, the inverse of the electronic permittivity, which by perturbation theory in r²SCAN is 7.18, the mean of the principal values 6.41, 7.51 and 7.61.", "The share at short range was tuned on a Wannier function of the topmost isolated valence bands (10 per formula unit). Of the functions nearest to S, which make up 64% of the levels near the valence top, it had the highest mean level in a first trial. Its centre is at S, and its spread is 2.00 Å². The functions nearest to Sn make up 36%, and tuning on one of them could move the gap by a few tenths of an eV or more.", "In exact theory, taking an electron out of the highest filled level costs just that level's depth. A solid's bands are too spread out to show whether a hybrid obeys this, so it is asked of the function. In a cell of 60 atoms, with 0.25 eV added for the hole's periodic images, taking the electron out cost 0.05 eV more than the depth at a share of 26%, and 0.04 eV less than the depth at a share of 30%. A straight line through those gives the tuned share, 28.1%. An error of a tenth in the images' term would move that by 1.1 points.", "Band gap in the tuned hybrid, with spin–orbit coupling: 2.47 eV, indirect, from the zone-boundary point k = (0.5, 0, 0) to Γ. The least direct gap is 2.61 eV, at a point near k = (0.28, 0, 0.03). Without the coupling the band gap is the same. The change that the coupling makes was found on a coarser k-mesh. Here k is in the reciprocal axes of the conventional cell."]}, "run_times": {"this_calculation": ["Our DFT code, r²SCAN DFPT permittivity and Born charges with their ground state (20 atoms, 32 k-points, further k-points of its own for the field's response): 51 s on 16 vCPUs (AMD EPYC).", "pydefect, image-charge correction: 3 s on 4 vCPUs (AMD EPYC).", "Our DFT code, PBE-based global hybrid single point with band energies (20 atoms, 24 k-points, bands at 4 k-points): 75 s on 32 vCPUs (AMD EPYC).", "Our DFT code, PBE-based global hybrid single point with band energies (20 atoms, 8 k-points, bands at 3 k-points): 83 s on 16 vCPUs (AMD EPYC).", "Our DFT code, range-separated hybrid single point (20 atoms, 24 k-points): 71 s on 32 vCPUs (Intel Xeon).", "Our DFT code, range-separated hybrid single point (20 atoms, 8 k-points): 41 s on 16 vCPUs (AMD EPYC).", "Our DFT code, r²SCAN+SOC single point with band energies (20 atoms, 12 k-points, with a search for the band edges over many further k-points): 22 s on 16 vCPUs (AMD EPYC).", "Our DFT code, PBE-based global hybrid+SOC single point with band energies (20 atoms, 8 k-points, bands at 1 k-point): 8.0 min on 32 vCPUs (Intel Xeon)."]}}